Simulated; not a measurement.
{"material": "amorphous In₆₆Mg₂₉Ge₅ oxide", "family": "amorphous oxide semiconductors", "design": {"base": "In", "second": "Ge", "second_percent": 5, "third": "Mg", "third_percent": 29, "fourth": null, "fourth_percent": 0}, "nominal_atomic_percent": {"Ge": 2.1, "In": 27.73, "Mg": 12.18, "O": 57.98}, "method": "One cell of this glass, which learned potentials quenched from the melt and DFT then relaxed. One cell's values scatter about the glass's. Springs kept the hot anions from pairing. So fast a quench leaves more disorder than a real glass has, and the composition may really crystallise or unmix. VASP then calculated the cells in r²SCAN+rVV10 at one k-point, without spin. A cell counts as relaxed if no force is over 0.15 eV/Å. A learned potential proposes how the ions follow a strain or a field, and directions in which it slides are pinned. That can leave one cell's modulus a fifth too high. The moduli are Voigt's averages, an upper bound. Neighbours are counted within 1.32 times the cation's usual distance to its three nearest anions, and their means are over the cations. The mean bond length averages each kind of bond's median. The formation energy is from the elements' crystals and molecules, whose runs had their own cutoff and k-meshes, with no correction. The electrons' responses are plain r²SCAN's. The spectrum is of independent electrons on a finer mesh, with the empty bands raised by HSE06's shift. Tauc's line is fitted where α is 30,000 to 200,000 per cm, and no gap is given where it ends well below the cells' lowest transitions. The index is at 633 nm, from ε∞ in a finite field, with that spectrum's dispersion.", "check_against_measurements": {"summary": "Against measurements on dense films and bulk glasses of oxides and oxynitrides, this method's mean error, and its root-mean-square error in a change, were: density 1% low and 5% (45 cases); Young's modulus 18% low and 21% (29 cases); index 1% high and 3% (34 cases); dielectric constant κ 3% low and 37% (76 cases); Tauc gap 13% low and 23% (31 cases, and 1 with no value). Over amorphous materials of all sorts, they were 1% high and 2% for 50 bond lengths, and 1% high and 13% for 53 coordination numbers. No formation energy or thermal conductivity was compared.", "properties": {"density": {"bar": "met", "least_change_taken_as_resolved": "12%"}, "Young's modulus": {"bar": "missed, with an error in a change of 21% (23% among films), against a bar of 11% and 64% for predicting no change", "least_change_taken_as_resolved": "26%"}, "refractive index": {"bar": "missed, with an error in a change of 4.1% among films, against a bar of 3.5% and 19% for predicting no change", "least_change_taken_as_resolved": "7%"}, "dielectric constant κ": {"bar": "missed, with an error in a change of 37% (45% among films), against a bar of 15% and 90% for predicting no change", "least_change_taken_as_resolved": "57%"}, "mean bond length": {"bar": "missed, with an error in a change of 2.7% among films, against a bar of 2% and 22% for predicting no change", "least_change_taken_as_resolved": "4%"}, "mean coordination number": {"bar": "missed, with an error in a change of 13% (15% among films), against a bar of 10% and 69% for predicting no change", "least_change_taken_as_resolved": "17%"}}}, "atoms_in_the_cell": {"Ge": 2, "In": 28, "Mg": 13, "O": 59}, "density_g_per_cm3": 5.967, "youngs_modulus_gpa": 114.343, "mean_coordination": 5.442, "mean_bond_length_angstrom": 2.115, "formation_energy_ev_per_atom": -2.075, "static_dielectric_constant": 15.286, "refractive_index": 2.022, "bulk_modulus_gpa": 112.242, "shear_modulus_gpa": 42.979, "electronic_dielectric_constant": 3.881, "hse06_gap_between_levels_at_gamma_ev": 2.579, "failures": [], "structure_from_the_learned_potential": {"cubic_cell_side_angstrom": 10.895, "positions_angstrom": {"Ge": [[2.509, 2.928, 6.408], [8.324, 5.287, 7.334]], "In": [[1.206, 9.08, 1.019], [6.48, 0.649, 3.769], [6.232, 6.791, 4.226], [7.973, 3.821, 4.183], [2.363, 0.983, 3.441], [2.199, 0.044, 8.759], [5.656, 3.59, 6.93], [3.943, 3.86, 3.814], [10.681, 1.852, 5.422], [8.355, 2.915, 10.776], [4.169, 8.359, 9.132], [3.266, 5.986, 1.401], [10.118, 1.122, 2.535], [0.2, 5.494, 0.057], [4.12, 0.182, 0.968], [6.308, 8.898, 6.623], [1.284, 2.449, 0.033], [8.22, 7.929, 9.548], [2.858, 5.346, 8.961], [6.519, 0.071, 9.396], [1.26, 9.525, 5.32], [9.577, 7.066, 5.495], [10.094, 2.332, 8.4], [0.819, 8.06, 8.589], [5.598, 2.835, 1.34], [6.092, 8.559, 1.163], [9.08, 6.746, 1.993], [3.329, 6.637, 5.789]], "Mg": [[7.422, 1.077, 6.842], [3.917, 9.118, 3.753], [0.495, 4.942, 7.05], [5.858, 5.731, 9.515], [0.675, 3.881, 3.189], [6.315, 5.653, 1.426], [8.405, 10.18, 1.545], [8.877, 9.153, 4.023], [4.375, 0.556, 6.516], [9.65, 10.828, 10.262], [4.366, 2.174, 9.202], [0.966, 6.626, 3.476], [9.634, 10.003, 7.338]], "O": [[6.095, 10.894, 5.643], [7.758, 9.767, 10.65], [5.772, 1.581, 7.928], [7.232, 2.775, 5.817], [1.073, 9.824, 7.375], [10.327, 3.523, 10.329], [8.947, 6.894, 7.718], [0.438, 0.291, 4.157], [7.602, 10.086, 7.76], [9.967, 9.156, 9.086], [1.798, 2.721, 4.706], [9.626, 4.186, 7.552], [4.753, 4.594, 1.974], [0.787, 5.973, 8.849], [4.864, 8.089, 5.277], [2.967, 1.289, 10.408], [2.549, 4.692, 6.799], [4.016, 1.947, 2.569], [6.918, 4.787, 8.161], [10.536, 5.161, 2.101], [2.645, 10.11, 2.154], [9.858, 2.92, 3.861], [6.826, 6.902, 0.018], [0.758, 2.866, 7.003], [3.004, 1.718, 7.626], [10.412, 10.188, 1.198], [4.998, 9.607, 10.635], [7.84, 8.464, 2.317], [7.623, 8.082, 5.146], [2.103, 4.439, 10.85], [9.641, 6.964, 10.891], [4.17, 10.161, 8.05], [0.38, 1.003, 9.577], [6.08, 7.665, 8.379], [8.471, 0.043, 3.422], [8.788, 1.252, 0.973], [0.344, 5.866, 5.366], [5.396, 10.215, 2.54], [8.362, 1.467, 9.252], [7.506, 5.565, 2.966], [8.092, 5.452, 5.579], [9.48, 1.008, 6.803], [10.17, 7.701, 3.476], [10.087, 9.101, 5.686], [1.021, 2.168, 2.069], [5.564, 1.43, 10.77], [1.498, 7.099, 1.412], [2.335, 5.079, 3.204], [4.184, 2.692, 5.619], [3.126, 10.638, 4.975], [2.892, 7.255, 7.759], [4.071, 6.49, 10.324], [4.933, 5.292, 5.133], [2.076, 9.093, 9.98], [6.815, 4.162, 0.203], [4.52, 4.103, 8.765], [6.755, 2.55, 3.019], [2.266, 7.903, 4.419], [4.971, 7.236, 2.411]]}}, "structure_relaxed_by_dft": {"cubic_cell_side_angstrom": 10.874, "positions_angstrom": {"Ge": [[2.509, 2.91, 6.393], [8.317, 5.282, 7.322]], "In": [[1.172, 9.056, 1.022], [6.459, 0.672, 3.772], [6.228, 6.774, 4.234], [7.965, 3.817, 4.165], [2.354, 0.971, 3.434], [2.201, 0.034, 8.754], [5.647, 3.591, 6.902], [3.934, 3.846, 3.814], [10.663, 1.841, 5.408], [8.299, 2.903, 10.719], [4.165, 8.323, 9.122], [3.259, 5.982, 1.407], [10.091, 1.132, 2.517], [0.196, 5.48, 0.058], [4.104, 0.174, 0.973], [6.28, 8.88, 6.613], [1.275, 2.443, 0.023], [8.204, 7.925, 9.529], [2.858, 5.336, 8.949], [6.454, 0.035, 9.356], [1.263, 9.501, 5.306], [9.563, 7.062, 5.476], [10.075, 2.323, 8.382], [0.805, 8.041, 8.574], [5.571, 2.833, 1.327], [6.086, 8.541, 1.171], [9.056, 6.758, 1.983], [3.3, 6.61, 5.765]], "Mg": [[7.415, 1.079, 6.839], [3.914, 9.091, 3.739], [0.507, 4.93, 7.036], [5.867, 5.696, 9.521], [0.677, 3.872, 3.172], [6.29, 5.642, 1.437], [8.355, 10.193, 1.544], [8.861, 9.16, 4.021], [4.376, 0.558, 6.496], [9.612, 10.818, 10.24], [4.363, 2.175, 9.182], [0.965, 6.619, 3.455], [9.603, 9.982, 7.323]], "O": [[6.09, 10.865, 5.637], [7.726, 9.756, 10.631], [5.761, 1.588, 7.902], [7.221, 2.76, 5.788], [1.101, 9.792, 7.361], [10.288, 3.519, 10.307], [8.95, 6.887, 7.709], [0.436, 0.282, 4.14], [7.589, 10.055, 7.748], [9.949, 9.156, 9.071], [1.798, 2.715, 4.686], [9.618, 4.172, 7.514], [4.731, 4.584, 1.977], [0.785, 5.956, 8.836], [4.845, 8.058, 5.272], [2.965, 1.282, 10.391], [2.552, 4.679, 6.784], [4.005, 1.935, 2.554], [6.919, 4.764, 8.156], [10.505, 5.158, 2.103], [2.627, 10.078, 2.153], [9.848, 2.922, 3.853], [6.837, 6.885, 0.04], [0.764, 2.853, 6.998], [3.005, 1.695, 7.617], [10.371, 10.186, 1.196], [4.969, 9.569, 10.63], [7.825, 8.471, 2.328], [7.613, 8.075, 5.141], [2.102, 4.425, 10.833], [9.651, 6.989, 10.868], [4.235, 10.145, 8.058], [0.379, 0.992, 9.559], [6.086, 7.632, 8.374], [8.448, 0.07, 3.424], [8.745, 1.265, 0.966], [0.368, 5.879, 5.364], [5.389, 10.199, 2.538], [8.334, 1.453, 9.211], [7.496, 5.562, 2.958], [8.074, 5.448, 5.564], [9.459, 0.999, 6.786], [10.164, 7.71, 3.461], [10.077, 9.087, 5.682], [1.02, 2.166, 2.057], [5.556, 1.416, 10.746], [1.489, 7.075, 1.397], [2.33, 5.079, 3.217], [4.183, 2.662, 5.602], [3.13, 10.615, 4.972], [2.893, 7.236, 7.746], [4.079, 6.465, 10.319], [4.939, 5.26, 5.14], [2.074, 9.063, 9.965], [6.768, 4.168, 0.18], [4.518, 4.101, 8.741], [6.732, 2.567, 3.002], [2.266, 7.887, 4.392], [4.951, 7.22, 2.416]]}}, "run_times": ["melt and quench on the learned potential PET-MAD-S 1.6 (with VASP's single points, to correct its pressure), 6 runs (100 to 102 atoms): 2,107 to 5,310 s each on 16 vCPUs (AMD EPYC, Intel Xeon).", "r²SCAN+rVV10 relaxation in VASP, 6 runs (100 to 102 atoms): 624 to 5,277 s each on 16 vCPUs (AMD EPYC, Intel Xeon).", "r²SCAN response to a field in VASP, 4 runs (100 to 102 atoms): 1,256 to 3,147 s each on 16 vCPUs (AMD EPYC).", "r²SCAN+rVV10 force constants in VASP, 4 runs (100 to 102 atoms): 1,172 to 1,910 s each on 16 vCPUs (AMD EPYC, Intel Xeon).", "r²SCAN+rVV10 elastic constants in VASP, 6 runs (100 to 102 atoms): 1,970 to 4,486 s each on 16 vCPUs (AMD EPYC).", "HSE06 levels in VASP, 4 runs (100 to 102 atoms): 195 to 313 s each on 16 vCPUs (AMD EPYC, Intel Xeon).", "r²SCAN optical spectrum in VASP, 4 runs (100 to 102 atoms): 1,021 to 1,804 s each on 16 vCPUs (AMD EPYC, Intel Xeon)."]}